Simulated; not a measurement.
{"formula": "C28H24N6", "space_group": "P-1", "property": "Bader charges", "method": {"name": "r²SCAN+rVV10, with Bader's analysis of the density", "program": "our DFT code", "known_error": "In our tests on over 100 crystals, our DFT code's and VASP's mean charges of an element differed by 0.01 e in the median, and by about 0.3 e at most, in perchlorates, where our DFT code's match a calculation with all the electrons."}, "notes": ["Sites are numbered by element in the order of the structure's list, and are given only where an element's atoms differ by 0.05 e or more.", "A Bader charge is not an oxidation state: in a salt it's usually smaller, and in an alloy it also counts how the atoms share the space.", "Our own script averages the atoms' charges, and gives any maximum of the density on a bond between two like atoms of a non-metal or metalloid to those atoms.", "The remaining notes are on the crystal's structure and ground state.", "In a crystal of molecules, the gap in r²SCAN+rVV10 was typically 35 to 45% narrower than by G₀W₀ in our tests."], "values": {"mean_charges_e": {"C": 0.22, "H": 0.06, "N": -1.28}, "charges_of_unlike_sites_e": {"C1": -0.04, "C2": 0.58, "C3": -0.01, "C4": -0.03, "C5": 1.05, "C6": -0.03, "C7": 0.54, "C8": 0.45, "C9": -0.05, "C10": 0.37, "C11": -0.01, "C12": 0.02, "C13": -0.05, "C14": 0.35, "H1": 0.09, "H2": 0.08, "H3": 0.07, "H4": 0.09, "H5": 0.06, "H6": 0.01, "H7": 0.04, "H8": 0.08, "H9": 0.08, "H10": 0.07, "H11": 0.02, "H12": 0.04, "N1": -1.25, "N2": -1.3, "N3": -1.31}, "mean_basin_volumes_Å3": {"C": 9.6, "H": 6.2, "N": 14.3}}, "structure": {"cell": {"a": 6.632, "b": 9.229, "c": 9.694, "alpha": 70.27, "beta": 70.25, "gamma": 89.17}, "sites": [["C", "2i", 0.005, 0.2413, 0.0649], ["C", "2i", 0.0434, 0.1533, 0.3156], ["C", "2i", 0.035, 0.7411, 0.7913], ["C", "2i", 0.1253, 0.1249, 0.0324], ["C", "2i", 0.1357, 0.6114, 0.7519], ["C", "2i", 0.1701, 0.3007, 0.6164], ["C", "2i", 0.1976, 0.0276, 0.146], ["C", "2i", 0.186, 0.4196, 0.6718], ["C", "2i", 0.3377, 0.2087, 0.6004], ["C", "2i", 0.3657, 0.4421, 0.7121], ["C", "2i", 0.4626, 0.6465, 0.3084], ["C", "2i", 0.465, 0.5807, 0.9743], ["C", "2i", 0.4805, 0.7641, 0.3644], ["C", "2i", 0.4811, 0.6429, 0.8032], ["H", "2i", -0.011, 0.8388, 0.5699], ["H", "2i", 0.0482, 0.6788, 0.0234], ["H", "2i", 0.0326, 0.2842, 0.5848], ["H", "2i", 0.1656, 0.1121, 0.9195], ["H", "2i", 0.2933, 0.9355, 0.1243], ["H", "2i", 0.3009, 0.5798, 0.052], ["H", "2i", 0.33, 0.1148, 0.5579], ["H", "2i", 0.3202, 0.6234, 0.2846], ["H", "2i", 0.3523, 0.8379, 0.3803], ["H", "2i", 0.358, 0.3668, 0.2722], ["H", "2i", 0.4325, 0.3371, 0.0121], ["H", "2i", 0.4571, 0.7654, 0.7682], ["N", "2i", 0.0462, 0.5276, 0.6965], ["N", "2i", 0.1563, 0.0401, 0.2861], ["N", "2i", 0.3275, 0.5639, 0.7665]], "relaxed_in": "r²SCAN+rVV10", "starting_structure": "a measured one from the Crystallography Open Database"}, "ground_state": {"method": "r²SCAN+rVV10", "program": "our DFT code", "energy_above_hull_meV_per_atom": 180, "magnetic_order": "none"}, "notes_on_the_results": {"notes": ["The basins leave out 3% of the cell, where the density is under 0.001 electrons per bohr³.", "The remaining notes are on the crystal's structure and ground state.", "Its volume ends 6% smaller than in the measured structure from which it began. The calculation leaves out thermal and zero-point expansion."]}, "run_times": {"this_property": ["Our DFT code, r²SCAN+rVV10 single point with Bader charges (58 atoms, 80 k-points): 38 s on 16 vCPUs (AMD EPYC)."]}}